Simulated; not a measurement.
{"formula": "Cs3InPu2Br9", "space_group": "C2/m", "property": "band gap", "method": {"name": "HSE06, without phonons or spin–orbit coupling", "program": "dft"}, "notes": ["HSE06 exaggerates a metal's splitting of the spins, and can make a half-metal of one that really has no such gap, or no moments.", "The calculation keeps the crystal's symmetry, so it could miss a gap that needs orbitals or charges to order, or atoms to pair.", "The remaining notes are on the crystal's structure and ground state.", "A partly filled 5f shell has several states in r²SCAN, and a calculation can end in one that is up to 0.1 eV per atom above the lowest, with another gap and another ranking of the magnetic orders. In our tests, r²SCAN's volumes for metals with moments on plutonium ran from 6% too small to 10% too large. An order of the 5f electrons can distort a crystal far more here than it really does: in our tests it strained a cubic one by 3.5%.", "The ground state's moments on plutonium are the spins alone, without the orbital moments that spin–orbit coupling brings. The real moments on plutonium, and their order, may be quite different, and in many such metals they vanish.", "Without a U, r²SCAN+rVV10 can turn an insulating oxide or halide with moments into a metal.", "r²SCAN+rVV10 can give a metal moments that are too large, or that the real one lacks, and can choose the wrong order."], "caution": "Some of these results are doubtful; see the notes after them.", "values": {"band_gap_eV": 0.0, "gap_of_one_spin_eV": 3.71}, "structure": {"cell": {"a": 14.33, "b": 8.232, "c": 10.431, "beta": 91.57}, "sites": [["Cs", "2a", 0, 0, 0], ["Cs", "4i", 0.3362, 0, 0.3409], ["In", "2c", 0, 0, 0.5], ["Pu", "4i", 0.3282, 0, 0.8337], ["Br", "2b", 0, 0.5, 0], ["Br", "4e", 0.25, 0.25, 0], ["Br", "4i", 0.1449, 0, 0.7191], ["Br", "8j", 0.1122, 0.2521, 0.3392]], "relaxed_in": "r²SCAN+rVV10", "starting_structure": "a calculated one from the Alexandria database"}, "ground_state": {"method": "r²SCAN+rVV10", "program": "dft", "energy_above_hull_meV_per_atom": 95, "band_gap_eV": 0.0, "band_gap_with_spin_orbit_eV": 0.0, "magnetic_order": "ferromagnetic", "kind_of_order_is_decided_in_this_method": false}, "notes_on_the_results": {"notes": ["The bands touch, cross or nearly do, so any gap is under 0.05 eV.", "The band edges aren't followed once the gap has closed, so how far the bands overlap or have crossed is unknown.", "It is a half-metal in HSE06: the minority spin has a gap of 3.71 eV, with the Fermi level about 2.2 eV above the gap's lower edge.", "In r²SCAN+rVV10 it is a half-metal too.", "The remaining notes are on the crystal's structure and ground state.", "The crystal's relaxation moved far from the starting structure.", "The crystal's relaxation began in space group P-3m1 with 15 atoms in the primitive cell, and didn't keep that symmetry.", "The magnetic order is undecided, since the lowest states are too close to rank with confidence.", "The ground state's Fermi level lies about 0.1 eV above a gap of about 0.4 eV, with 1 electron between them for every 15 atoms. DFT can miss strong correlation in the 5f bands of plutonium, so the real states at the Fermi level may be quite different."], "on_the_method": {"known_error": "In our tests HSE06 and r²SCAN disagreed on which magnets are half-metals, as on Co₂MnSi and Co₂FeSi, and we have no test of one spin's gap against measurement."}}, "run_times": {"this_property": ["HSE06 single point with band energies, with its SCF unconverged (15 atoms, 36 k-points, bands at 5 k-points, spin-polarised): 2.2 min on 32 vCPUs (Intel Xeon).", "HSE06 single point with band energies, 2 runs (15 atoms, 36 k-points, bands at 5 k-points, spin-polarised): 30 min to 3.2 h each on 32 vCPUs (Intel Xeon).", "PBEsol+U single point, 4 runs (15 atoms, 6 k-points, spin-polarised): 41 s to 3.0 min each on 4 vCPUs (Intel Xeon), summing to 5.3 min.", "PBEsol+U search for the lowest filling of the orbitals (15 atoms, 6 k-points, spin-polarised, light settings): 9.8 min on 4 vCPUs (Intel Xeon).", "Together these used 120 vCPU-hours."]}}